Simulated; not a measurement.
{"formula": "Th9PaO20", "space_group": "P-1", "property": "Bader charges", "method": {"name": "r²SCAN, with Bader's analysis of the density", "program": "our DFT code", "known_error": "In our tests on over 100 crystals, our DFT code's and VASP's mean charges of an element differed by 0.01 e in the median, and by about 0.3 e at most, in perchlorates, where our DFT code's match a calculation with all the electrons."}, "notes": ["A Bader charge is not an oxidation state: in a salt it's usually smaller, and in an alloy it also counts how the atoms share the space.", "Our own script averages the atoms' charges, and gives any maximum of the density on a bond between two like atoms of a non-metal or metalloid to those atoms.", "The values leave out spin–orbit coupling.", "The remaining notes are on the crystal's structure and ground state.", "Few compounds of Pa have been made, so a missing competing phase is likelier than usual.", "A partly filled 5f shell has several states in r²SCAN, and a calculation can end in one that is up to 0.1 eV per atom above the lowest, with another gap and another ranking of the magnetic orders.", "r²SCAN puts the filled 5f levels of protactinium too high and the empty ones too low, so the real gap may be much wider than r²SCAN's, as it was by 1.5 to 2 eV in our tests of three dioxides.", "With spin–orbit coupling a gap in r²SCAN is usually too narrow, so it needn't be nearer the real one than the gap without.", "r²SCAN can choose the wrong magnetic order, or give one to a crystal that really has none."], "caution": "The crystal's structure or ground state is in some doubt; see the notes after the results.", "values": {"mean_charges_e": {"Th": 2.77, "Pa": 2.72, "O": -1.38}, "mean_basin_volumes_Å3": {"Th": 17.1, "Pa": 16.8, "O": 13.3}}, "structure": {"cell": {"a": 6.853, "b": 7.909, "c": 8.842, "alpha": 103.08, "beta": 97.5, "gamma": 106.7}, "sites": [["Th", "1a", 0, 0, 0], ["Th", "2i", 0.1992, 0.3994, 0.3994], ["Th", "2i", 0.1997, 0.8992, 0.3992], ["Th", "2i", 0.4006, 0.3012, 0.801], ["Th", "2i", 0.3994, 0.7997, 0.8004], ["Pa", "1c", 0, 0.5, 0], ["O", "2i", 0.0509, 0.2298, 0.854], ["O", "2i", 0.0517, 0.7244, 0.8499], ["O", "2i", 0.1509, 0.6751, 0.5485], ["O", "2i", 0.1494, 0.1748, 0.5508], ["O", "2i", 0.2467, 0.6211, 0.2452], ["O", "2i", 0.2484, 0.1239, 0.25], ["O", "2i", 0.3491, 0.5756, 0.9495], ["O", "2i", 0.3494, 0.0753, 0.9498], ["O", "2i", 0.451, 0.0262, 0.6499], ["O", "2i", 0.451, 0.5249, 0.6498]], "relaxed_in": "r²SCAN", "starting_structure": "a guess, made by putting other elements into another crystal's structure, and relaxing or resizing it with learned potentials"}, "ground_state": {"method": "r²SCAN", "program": "our DFT code", "energy_above_hull_meV_per_atom": 5, "magnetic_order": "ferromagnetic", "kind_of_order_is_decided_in_this_method": false}, "notes_on_the_results": {"notes": ["The remaining notes are on the crystal's structure and ground state.", "The ground state's moments on protactinium are the spins alone, without the orbital moments that spin–orbit coupling brings. The real moments on protactinium, and their order, may be quite different, or they may vanish.", "The magnetic order is undecided, since the lowest states are too close to rank with confidence."]}, "run_times": {"this_property": ["Our DFT code, r²SCAN single point with Bader charges (30 atoms, 120 k-points, spin-polarised): 8.1 min on 16 vCPUs (Intel Xeon)."]}}